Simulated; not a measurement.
{"formula": "C3H3KN10O2", "space_group": "P-1", "property": "effective masses", "method": {"name": "r²SCAN+rVV10 without spin–orbit coupling or phonons, as the bare bands' conductivity masses, averaged over each edge's carriers at 300 K", "program": "The DFT code and BoltzTraP2 26.3.1"}, "notes": ["A carrier's mass is the harmonic mean over directions.", "The distance to the next band is the least at one k-point, among the states within 0.1 eV of the edge.", "A density-of-states mass gives the effective density of states at 300 K, and can lie under the conductivity mass where a band isn't parabolic.", "Values are capped at 50 mₑ. A heavier mass is only rough, and the interpolation's noise can make it far too light.", "Coordinates of k are in the reciprocal axes of the conventional cell.", "The remaining notes are on the crystal's structure and ground state.", "The gap in r²SCAN+rVV10 is typically 20 to 30% too narrow, by our tests."], "caution": "Some of these results are doubtful; see the notes after them.", "structure": {"cell": {"a": 5.351, "b": 7.669, "c": 11.424, "alpha": 97.29, "beta": 103.4, "gamma": 109.77}, "sites": [["K", "2i", 0.1589, 0.3338, 0.4215], ["C", "2i", 0.2794, 0.2765, 0.9195], ["C", "2i", 0.3975, 0.8226, 0.2996], ["C", "2i", 0.4766, 0.1971, 0.7963], ["O", "2i", 0.3118, 0.5739, 0.6534], ["O", "2i", 0.2635, 0.075, 0.2446], ["N", "2i", 0.0225, 0.3194, 0.1526], ["N", "2i", 0.0857, 0.3345, 0.0658], ["N", "2i", 0.136, 0.3714, 0.9696], ["N", "2i", 0.1771, 0.9369, 0.4067], ["N", "2i", 0.2307, 0.8001, 0.4516], ["N", "2i", 0.2809, 0.953, 0.3113], ["N", "2i", 0.3654, 0.7259, 0.388], ["N", "2i", 0.3569, 0.146, 0.9653], ["N", "2i", 0.348, 0.3148, 0.8164], ["N", "2i", 0.4817, 0.0962, 0.8841], ["H", "2i", 0.3175, 0.4928, 0.7127], ["H", "2i", 0.45, 0.7004, 0.6973], ["H", "2i", 0.4319, 0.0034, 0.1052]], "relaxed_in": "r²SCAN+rVV10", "starting_structure": "a calculated one from the Materials Cloud three-dimensional crystals database, as copied in the data set Massive Atomic Diversity"}, "values": {"electron_mass_mₑ": 15, "electron_masses_by_direction_mₑ": {"at 23° from a": 8.5, "at 16° from the normal to the ab plane": 14, "at 13° from b": "over 50"}, "electron_density_of_states_mass_mₑ": 11, "effective_density_of_conduction_states_at_300_K_per_cm3": 9e+20, "conduction_bottom_at": "zone-boundary point k = (0, 0, 0.5)", "distance_to_the_next_conduction_band_eV": 0.01, "hole_mass_mₑ": 4.2, "hole_masses_by_direction_mₑ": {"at 10° from [11−1]": 2.7, "at 31° from [111]": 5.1, "at 2° from [1−10]": 6.8}, "hole_density_of_states_mass_mₑ": 3.8, "effective_density_of_valence_states_at_300_K_per_cm3": 1.9e+20, "valence_top_at": "zone-boundary point k = (−0.5, 0.5, 0.5)", "distance_to_the_next_valence_band_eV": 0.09}, "ground_state": {"method": "r²SCAN+rVV10", "program": "dft", "energy_above_hull_meV_per_atom": 392, "magnetic_order": "none"}, "notes_on_the_results": {"notes": ["Electrons, whose edge lies at the zone-boundary point k = (0, 0, 0.5): 8.54 mₑ at 23° from a, 14.2 at 16° from the normal to the ab plane and 53 at 13° from b, with a harmonic mean of 14.5. Their density-of-states mass, with all bands and valleys, is 10.8 mₑ. At the edge's own wavevector, the next band lies 0.13 eV higher. Among the states within 0.1 eV of the edge, that vertical distance falls to about 0.01 eV."], "on_the_method": {"known_error": "We have no test on bands as narrow as its electrons' and holes', whose masses depend strongly on the functional, and whose real carriers often hop as small polarons."}}, "run_times": {"this_property": ["r²SCAN+rVV10 single point with band energies, 5 runs (38 atoms, 24 k-points): from 7 s (bands at 7 k-points) to 33 s (bands at 320 k-points) on 16 vCPUs (AMD EPYC), summing to 1.9 min.", "BoltzTraP2, band interpolation and Boltzmann transport (38 atoms, 6 bands, 336 irreducible k-points): 6 s on 4 vCPUs (AMD EPYC).", "Together these used 31 vCPU-minutes."]}}